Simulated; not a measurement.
{"formula": "NaSr2LaTi4O12", "space_group": "P-42m", "property": "relaxed structure and formation energy", "method": {"name": "r²SCAN", "program": "dft", "known_error": "On oxides and halides in our tests, it missed measured formation enthalpies by 0.07 eV per atom and volumes by 1% on average. Its competing phases and elements may have used any of our builds. Put on one zero, their energies agreed within 0.13 meV per atom in nine of ten, but about one magnetic run in fifty ended in another state."}, "notes": ["A learned potential took the relaxation's first steps, and DFT finished it. No distortion of lower symmetry was looked for, except any that an order of spins or orbitals brings, so the crystal may be unstable against one.", "The hull is built from a list of measured and predicted phases of these elements, in the same method. Most of those were relaxed by a learned potential and then loosely by DFT, which in a few left the potential's cell as it was.", "In our tests the cohesive energies of 22 transition metals missed by 0.4 eV per atom on average, and a compound carries its elements' errors in proportion.", "A label such as Sr1 counts that element's sites, in the structure's order.", "The relaxed crystal is itself among the listed phases, one from the Materials Project.", "The gap in r²SCAN is typically 20 to 30% too narrow, by our tests."], "caution": "Some of these results are doubtful; see the notes after them.", "values": {"formation_energy_eV_per_atom": -3.381, "energy_above_hull_meV_per_atom": 14, "cohesive_energy_eV_per_atom": 6.45, "band_gap_eV": 2.28, "density_g_per_cm3": 5.1, "volume_Å3_per_atom": 11.74, "magnetic_order": "none", "dimensions_of_bonding": 3, "is_polar": false, "nearest_neighbours_Å": {"Ti–O": 1.94, "La–O": 2.53, "Sr–O": 2.59, "Na–O": 2.6}, "neighbours": {"Na": "12 O (4 at 2.60, 4 at 2.74 and 4 at 2.94 Å) [NaO₁₂ cuboctahedron]", "Sr1": "12 O (4 at 2.59, 4 at 2.74 and 4 at 2.91 Å) [SrO₁₂ cuboctahedron]", "Sr2": "12 O (4 at 2.62, 4 at 2.74 and 4 at 2.99 Å) [SrO₁₂ cuboctahedron]", "La": "12 O (4 at 2.53, 4 at 2.74 and 4 at 2.90 Å) [LaO₁₂ cuboctahedron]", "Ti": "6 O at 1.94 to 1.97 Å [TiO₆ octahedron]", "O1": "2 Ti at 1.94 Å (180° apart), 2 Na at 2.74 Å and 2 La at 2.74 Å", "O2": "2 Ti at 1.97 Å (180° apart) and 4 Sr at 2.74 Å", "O3": "2 Ti at 1.95 Å (168° apart), 1 Na at 2.60 Å, 2 Sr at 2.62 and 2.91 Å and 1 La at 2.90 Å", "O4": "2 Ti at 1.96 Å (163° apart), 1 La at 2.53 Å, 2 Sr at 2.59 and 2.99 Å and 1 Na at 2.94 Å"}, "shortest_distances_of_other_pairs_Å": {"Na–Ti": 3.36, "La–Ti": 3.36, "Sr–Ti": 3.38, "Na–La": 3.87, "Sr–Sr": 3.87, "Ti–Ti": 3.87, "Na–Sr": 3.91, "Sr–La": 3.91}, "lowest_mixture_of_other_formulas": [{"formula": "SrTiO3", "space_group": "I4/mcm", "share_of_atoms": 0.5, "formation_energy_eV_per_atom": -3.454, "structure_is_from": "the Materials Project"}, {"formula": "NaLaTi2O6", "space_group": "Pmc2_1", "share_of_atoms": 0.5, "formation_energy_eV_per_atom": -3.337, "structure_is_from": "our own calculations"}], "energy_above_that_mixture_meV_per_atom": 14}, "structure": {"cell": {"a": 5.478, "c": 7.826}, "sites": [["Na", "1a", 0, 0, 0], ["Sr", "1b", 0.5, 0.5, 0.5], ["Sr", "1c", 0, 0, 0.5], ["La", "1d", 0.5, 0.5, 0], ["Ti", "4m", 0, 0.5, 0.2479], ["O", "2e", 0.5, 0, 0], ["O", "2f", 0.5, 0, 0.5], ["O", "4n", 0.223, 0.223, 0.249], ["O", "4n", 0.2871, 0.2871, 0.7545]], "relaxed_in": "r²SCAN", "before_relaxation": {"source": "a calculated one from the Materials Project", "space_group": "P-42m", "cell": {"a": 5.541, "c": 7.886}, "sites": [["Na", "1a", 0, 0, 0], ["Sr", "1b", 0.5, 0.5, 0.5], ["Sr", "1c", 0, 0, 0.5], ["La", "1d", 0.5, 0.5, 0], ["Ti", "4m", 0, 0.5, 0.248], ["O", "2e", 0.5, 0, 0], ["O", "2f", 0.5, 0, 0.5], ["O", "4n", 0.2281, 0.2281, 0.2485], ["O", "4n", 0.2831, 0.2831, 0.7535]]}}, "notes_on_the_results": {"notes": ["Through its 12 O, Na shares faces with 2 Sr, 4 La and 8 Ti, and corners with 4 Na and 8 Sr. Through its 12 O, Sr1 shares faces with 4 Sr, 2 La and 8 Ti, and corners with 8 Na and 4 Sr. Through its 12 O, Sr2 shares faces with 2 Na, 4 Sr and 8 Ti, and corners with 4 Sr and 8 La. Through its 12 O, La shares faces with 4 Na, 2 Sr and 8 Ti, and corners with 8 Sr and 4 La. Through its 6 O, Ti shares faces with 2 Na, 4 Sr and 2 La, and corners with 6 Ti (Ti–O–Ti 163 to 180°).", "The formation energy is relative to bcc Na, fcc Sr (ferromagnetic in r²SCAN, unlike the real metal; the moments lower that metal by about 8 meV per Sr atom), double hcp La, ω-Ti (lower in r²SCAN than its usual form) and O₂ molecules.", "Another structure of this formula, one from the Materials Project in space group I4/mmm, lies 4 meV per atom above the crystal, which counts as a tie, and has nearly the same volume.", "No moments survive from a start with parallel spins.", "Whether the band gap is direct is left open, since the calculated cell is nearly 2 copies of a smaller one, whose bands it folds together."]}, "run_times": {"relaxation_and_ground_state": ["The learned potential PET-MAD, first guess at the structure, which DFT may not use (20 atoms): 9 s on 4 vCPUs (Intel Xeon).", "r²SCAN single point, 2 runs (20 atoms): 10 s (150 k-points) and 25 s (36 k-points, spin-polarised) on 4 vCPUs.", "r²SCAN relaxation (20 atoms, 36 k-points, 5 steps): 13 s on 4 vCPUs (AMD EPYC 9R45).", "r²SCAN single point with band energies, 2 runs (20 atoms, 36 k-points): 12 s (bands at 13 k-points) and 14 s (bands at 46 k-points) on 4 vCPUs (AMD EPYC).", "Together these used 5.5 vCPU-minutes."]}}